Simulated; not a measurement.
{"formula": "Al2CS", "space_group": "I-42d", "property": "point defect", "of": {"defect": "Al vacancy"}, "method": {"name": "HSE06 supercell at one k-point, with the atoms held where r²SCAN left them after a search in PBEsol, and corrected for its size", "program": "VASP 6.6.1, with our DFT code for the band gap and the permittivities, and pydefect 0.10.1 for the correction", "known_error": "This sort of defect wasn't checked systematically, but donors' levels deeper than 0.1 eV were 0.3 eV from measured ones on average, and anion vacancies' 0.5 eV."}, "notes": ["Charges from +3 to −3 were calculated, in a supercell of 64 atoms whose images lie 10.0 Å apart. There, at one mean-value k-point, away from Γ, VASP relaxed 37 defect structures with PBEsol, and then, with r²SCAN, the best at each charge that the defect held. A relaxation stops, often at its first step in the second functional, once it is predicted to gain under 4 meV more in the first or 8 meV in the second, and that gain is counted. One that runs out of steps may have up to 50 meV left. The size correction (after Kumagai and Oba) uses a static permittivity of 8.9 to 10.4 by axis.", "VASP then ran HSE06 on six of the defect's structures and on the perfect cell, with the atoms held. Those are the states that were stable in r²SCAN or might become so, and the hybrid hasn't tested any other charge. The valence-band top is the perfect cell's highest level, moved by r²SCAN's step from its k-point to the true top, and the gap of 2.5 eV is HSE06's by our DFT code.", "At a charge of −1 or above, the vacancy's holes can bond the anions around it in many ways. So further starting structures brought those anions together, or moved one towards the empty site. The most promising new structures, if any, were also relaxed in r²SCAN, and count where it finds them clearly lower. A still lower one isn't ruled out.", "Each charge's spin was chosen at a k-point that splits degenerate levels, and in PBEsol unless another came close there, so a higher one may be the true one. Only the nearest neighbours are listed, so longer bonds may be left out.", "The remaining notes are on the crystal's structure and ground state.", "The gap in r²SCAN is typically 20 to 30% too narrow, by our tests."], "caution": "Some of these results are doubtful; see the notes after them.", "values": {"host_band_gap_eV": 2.52, "stable_charges": [3, 2, 1, -1], "further_charges_may_be_stable": true, "transition_levels": [{"charges": "+3/+2", "above_valence_band_eV": 0.31, "below_conduction_band_eV": 2.22}, {"charges": "+2/+1", "above_valence_band_eV": 0.88, "below_conduction_band_eV": 1.65}, {"charges": "+1/-1", "above_valence_band_eV": 1.33, "below_conduction_band_eV": 1.19}]}, "structure": {"cell": {"a": 5.015, "c": 9.68}, "sites": [["Al", "8d", 0.1762, 0.25, 0.125], ["C", "4a", 0, 0, 0], ["S", "4b", 0, 0, 0.5]], "relaxed_in": "r²SCAN", "starting_structure": "a calculated one from the Open Quantum Materials Database"}, "ground_state": {"method": "r²SCAN", "program": "our DFT code", "energy_above_hull_meV_per_atom": 0, "magnetic_order": "none"}, "notes_on_the_results": {"notes": ["As the Fermi level rises through the gap, the defect's charge goes from +3 to +2, then +1, then −1. (+3/+2) lies 0.31 eV above the valence-band top and 2.22 eV below the conduction-band bottom. (+2/+1) lies 0.88 eV above the valence-band top and 1.65 eV below the conduction-band bottom. (+1/−1) lies 1.33 eV above the valence-band top and 1.19 eV below the conduction-band bottom. It takes more than one electron at once (negative U), and there the charge 0 lies 0.73 eV higher.", "Counting from the valence-band top, the study from r²SCAN's energies, in the same gap, has (+3/+2) at 0.43 eV; (+2/+1) at 1.01 eV; (+1/−1) at 1.20 eV.", "At a charge of −1, with two unpaired electrons and 79% of the atoms' spin on two C, its 2 nearest C (at first 1.95 Å away) move about 0.35 Å outwards, and its 2 nearest S (at first 2.38 Å away) move by under 0.05 Å on average. At a charge of +1, one S atom nearby moves 2.1 Å, into the empty site, and then has 2 C at 1.86 Å. At a charge of +2, with one unpaired electron and 53% of the atoms' spin on one S, one S atom nearby moves 2.2 Å, into the empty site, and then has 2 C at 1.79 Å. At a charge of +3, one S atom nearby moves 2.3 Å, into the empty site, and then has 2 C at 1.76 Å.", "The study in r²SCAN has these doubts, which the hybrid hasn't tested. With the Fermi level at the valence-band top, C on Al's site and a distant vacancy of C together cost 0.8 eV less, so there this vacancy may turn into such a pair.", "HSE06 often makes so wide a gap too narrow, by a few tenths of an eV or, in the widest, by over 2 eV, so levels may lie further from one edge or both than is given, and one just inside the true gap may be missed."]}, "run_times": {"this_property": ["Our DFT code, r²SCAN single point (8 atoms, 75 k-points): 3 s on 4 vCPUs (AMD EPYC 9R45).", "Our DFT code, HSE06 single point with band energies (8 atoms, 75 k-points, bands at 2 k-points): 16 s on 16 vCPUs (Intel Xeon).", "Our DFT code, r²SCAN single point with band energies (8 atoms, 147 k-points, bands at 4 k-points): 3 s on 4 vCPUs (AMD EPYC 9R45).", "Our DFT code, r²SCAN DFPT Γ-point phonons, permittivity and Born charges with their ground state (8 atoms, 128 k-points, further k-points of its own for the field's response): 12 s on 16 vCPUs (Intel Xeon).", "pydefect, finite-size charge corrections, 50 runs: 2 to 4 s each on 4 vCPUs, summing to 2.1 min.", "Its runs, timed or not, include those on the perfect crystal, and the semilocal search for the defect's structures."]}}